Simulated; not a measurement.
{"formula": "LiAsO3", "space_group": "R-3", "property": "electronic permittivity and Born charges", "method": {"name": "HSE06 perturbation theory, with the ions held, on the structure from r²SCAN", "program": "dft", "known_error": "In our tests of HSE06 on 19 crystals without moments, the electronic permittivity was typically 2% from the measured one, and at worst 35% too low."}, "notes": ["The indices and the reflectance, at normal incidence, hold well below the gap and above the vibrations, and the polarisability is by Clausius and Mossotti's relation. A single permittivity is a mean over directions, and the single index and the reflectance follow from the mean electronic permittivity. The principal indices are listed lowest first, and the birefringence is their spread.", "Tensors have x along a and y in the plane of a and b, and a Born tensor is that of the atom at its site's listed position, with a row for each direction of the field.", "The structure's stability wasn't tested in HSE06.", "The remaining notes are on the crystal's structure and ground state.", "The gap in r²SCAN is typically 20 to 30% too narrow, by our tests."], "caution": "The crystal's structure or ground state is in some doubt; see the notes after the results.", "values": {"electronic_permittivity": 3.25, "refractive_index": 1.8, "principal_refractive_indices": [1.672, 1.865, 1.865], "birefringence": 0.193, "reflectance_below_the_gap": 0.082, "electronic_polarisability_Å3_per_formula_unit": 4.86, "electronic_permittivity_tensor": [[3.48, 0, 0], [0, 3.48, 0], [0, 0, 2.79]], "born_charges_e": [{"site": "Li", "mean": 1.2, "tensor": [[1.1, 0.03, 0], [-0.03, 1.1, 0], [0, 0, 1.41]]}, {"site": "As", "mean": 4.2, "tensor": [[4.91, 0, 0], [0, 4.91, 0], [0, 0, 2.79]]}, {"site": "O", "mean": -1.8, "tensor": [[-2.23, -0.43, 0.09], [-0.41, -1.78, -0.13], [0.18, -0.2, -1.4]]}]}, "structure": {"cell": {"a": 4.814, "c": 14.187}, "sites": [["Li", "6c", 0, 0, 0.134], ["As", "6c", 0, 0, 0.3387], ["O", "18f", 0.0079, 0.3762, 0.9274]], "relaxed_in": "r²SCAN", "starting_structure": "a measured one from the Crystallography Open Database"}, "ground_state": {"method": "r²SCAN", "program": "dft", "energy_above_hull_meV_per_atom": 0, "magnetic_order": "none"}, "notes_on_the_results": {"notes": ["The remaining notes are on the crystal's structure and ground state.", "Learned potentials relaxed some other structures of this formula and put them higher, and DFT didn't calculate them, so one may still be lower."]}, "run_times": {"this_property": ["HSE06 single point (10 atoms, 25 k-points): 5 s on 16 vCPUs (AMD EPYC).", "HSE06 DFPT permittivity and Born charges with their ground state (10 atoms, 25 k-points, further k-points of its own for the field's response): 19 s on 16 vCPUs (AMD EPYC).", "Together these used 6.4 vCPU-minutes."]}}